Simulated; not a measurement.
{"material": "amorphous SiO₂/largely crystalline HfO₂ with an oxide layer of 75% Ga and 25% W", "family": "dipole layers between amorphous silica and largely crystalline hafnia", "design": {"dopant": "W", "codopant": "Ga", "share": 75}, "added_cations_1e14_per_cm2": {"Ga": 5.44, "W": 1.81}, "method": "Learned potentials made this structure. NEP89 quenched the two films, and PET-MAD relaxed them, and then, with every mass set to 25 u, melted the middle of the stack at 5000 K, held it at 3200 K for 4.5 ps, cooled it to 1400 K in 9 ps and then to 100 K, and relaxed it. r²SCAN at 500 eV (PAW, Γ point, dipole correction) then relaxed it for up to 12 steps, towards 0.12 eV/Å. Atoms tagged 0 stayed where the potentials put them, and those tagged 2 moved as one body. The undoped stacks' and crystalline oxides' values were calculated beforehand in the DFT code, with the same PAW files. A threshold shift is the vacuum step of a blank, which is the same stack with a layer of HfO₂, less this stack's.", "check_against_measurements": "This method missed its check: for six elements, differences between mean shifts were 0.32 V off, where 0.25 was allowed and predicting no change gives 0.44. That supports a large change's direction, and not its size. The other quantities are unchecked. No measured shift was compared for Ga. No measured shift was compared for W.", "limits": "There is no silicon channel, gate metal or fixed charge, and the layer was put at the interface by hand. The potentials have no explicit long-range electrostatics. PET-MAD's energies favour large dipoles more than r²SCAN's do, so it probably exaggerates differences between layers. The slab's free faces can set its gap. The melt's height is fixed by an assumed volume for each oxide, which the added thickness mostly repeats.", "note": "This is one small glass. Its step scatters from glass to glass by 0.6 to 1.2 V, depending on the layer, so only the mean of many is a prediction. A state's shares are as the DFT code divides it among the atoms, and another division would give other shares.", "zero_of_the_shifts": "The blank only adds HfO₂ to HfO₂, which should shift nothing, yet its vacuum step lies 0.26 ± 0.05 V from that of the stack with no layer, for an unknown cause. So the zero of these shifts is unsure by about that much, and those from the blank were mostly more negative than the measured ones.", "threshold_shift_of_all_cells_V": {"mean": 0.185, "standard_error": 0.071, "cells": 127, "mean_from_the_stack_with_no_layer": 0.453}, "r2SCAN": {"vacuum_step_hafnia_less_silica_eV": -1.231, "slab_gap_eV": 3.418, "highest_filled_state_shares": {"O": 0.95, "Si": 0.0, "Hf": 0.02, "Ga": 0.03, "W": 0.0}, "lowest_empty_state_shares": {"O": 0.42, "Si": 0.01, "Hf": 0.05, "Ga": 0.0, "W": 0.51}, "threshold_shift_V": 0.224, "largest_force_left_eV_per_angstrom": 0.099, "dopants": {"Ga": {"effective_coordination_number": 4.09, "oxygen_bond_angstrom": 1.868, "share_of_its_oxygens_on_Si": 0.04, "share_of_its_oxygens_on_Hf": 0.78}, "W": {"effective_coordination_number": 3.9, "oxygen_bond_angstrom": 1.775, "share_of_its_oxygens_on_Si": 0.12, "share_of_its_oxygens_on_Hf": 0.5}}, "Si_O_Si_bridges": 46, "oxygens_on_one_Si": 4, "O_O_bonds": 0}, "structure_from_the_learned_potentials": {"cell_angstrom": [10.5, 10.5, 29.0], "elements": "O Si O Si O O O O O O Si O Si O O O O Si O Si O O O Si O O Si O O O O Si Si Si O O Si O Si O O O O O O O Si Si Si O Si O Si Si O Si O O O O Si O Si Si O O O O O O Si O O Hf O O Hf Hf Hf Hf O Hf O O Hf O Hf Hf Hf Hf O Hf O O O Hf O O Hf Hf O O O O O O O O O O O Hf Hf O O O O O Hf O Hf Hf O Hf Hf O O O Hf O O O O O O O Hf O O O O O O O O Ga O O O O O O O O O O O Ga Ga W O Ga Ga O O Ga W", "tags": "01110011101001001010010001100110000011100011000111010000011110111111101121121222211212222111122112211222212212121121222121121112222112111112121111111111111111111111111", "positions_angstrom": [[3.092, 1.121, 7.54], [0.161, 8.597, 11.461], [5.393, 5.896, 9.649], [5.766, 9.324, 10.837], [2.183, 6.984, 5.749], [3.866, 6.94, 7.79], [1.898, 2.46, 9.248], [10.492, 7.45, 10.309], [2.507, 1.069, 11.996], [9.058, 6.115, 8.458], [2.695, 10.264, 11.051], [5.565, 9.463, 7.382], [1.804, 0.98, 8.506], [0.457, 4.796, 9.588], [3.583, 2.873, 5.726], [0.832, 9.074, 6.388], [9.984, 2.3, 9.64], [8.568, 6.41, 6.948], [1.993, 10.34, 9.584], [7.041, 9.083, 7.944], [3.903, 4.361, 8.023], [10.411, 7.781, 12.843], [1.005, 6.893, 8.061], [4.42, 4.039, 6.509], [9.868, 6.897, 6.059], [5.33, 7.903, 11.398], [8.258, 0.274, 11.515], [9.535, 0.22, 5.38], [8.294, 2.97, 8.009], [0.787, 3.099, 11.591], [4.306, 10.076, 10.785], [8.001, 0.454, 5.912], [0.483, 0.132, 6.114], [3.167, 1.306, 5.935], [6.786, 10.088, 5.174], [8.024, 4.979, 6.325], [3.064, 5.208, 11.76], [7.188, 6.088, 11.536], [8.209, 4.892, 11.84], [7.524, 7.674, 7.19], [7.779, 2.079, 5.734], [0.487, 0.898, 7.561], [6.735, 9.051, 9.526], [9.715, 5.365, 12.095], [7.997, 10.326, 7.442], [5.934, 3.531, 6.716], [3.774, 6.914, 6.145], [8.432, 2.592, 9.601], [2.029, 2.548, 12.464], [1.724, 9.094, 11.647], [7.532, 3.424, 6.658], [4.56, 5.673, 12.187], [3.947, 5.738, 8.896], [5.308, 9.598, 5.785], [4.627, 8.132, 5.434], [0.841, 7.464, 6.537], [4.285, 0.281, 5.368], [7.822, 1.221, 10.229], [6.842, 9.993, 11.847], [9.538, 9.764, 11.206], [0.708, 3.252, 9.99], [4.343, 5.45, 5.681], [0.009, 6.298, 9.177], [5.64, 6.359, 11.191], [8.054, 3.796, 10.66], [1.792, 5.86, 12.535], [3.184, 3.624, 12.084], [2.915, 5.63, 10.161], [8.505, 1.024, 12.905], [1.712, 0.873, 5.303], [0.263, 6.204, 13.042], [7.736, 4.453, 13.375], [3.81, 3.048, 21.819], [0.573, 2.926, 15.656], [3.828, 1.379, 15.67], [9.01, 8.294, 23.773], [1.275, 4.728, 18.489], [10.307, 3.043, 23.402], [2.396, 8.296, 22.301], [5.059, 3.044, 23.403], [6.53, 10.044, 22.011], [7.59, 0.319, 14.606], [2.714, 6.857, 15.565], [9.059, 6.543, 21.816], [9.198, 10.017, 19.712], [9.01, 1.296, 23.773], [10.307, 6.543, 23.401], [10.308, 10.043, 23.402], [7.644, 1.294, 22.298], [1.259, 1.252, 18.517], [5.126, 8.221, 19.457], [9.26, 3.017, 19.724], [7.548, 6.634, 18.256], [9.059, 10.042, 21.816], [3.761, 8.296, 23.777], [4.06, 3.006, 19.738], [10.207, 10.441, 18.045], [3.76, 4.8, 23.777], [2.394, 4.797, 22.302], [3.888, 6.529, 19.665], [5.432, 6.766, 14.857], [0.951, 4.794, 23.824], [3.76, 1.297, 23.776], [9.01, 4.795, 23.774], [1.282, 6.546, 22.013], [2.717, 2.956, 18.087], [9.06, 3.044, 21.815], [6.204, 8.293, 23.821], [7.927, 1.27, 20.115], [6.532, 3.043, 22.013], [7.806, 3.059, 18.303], [5.058, 10.043, 23.403], [9.244, 6.497, 19.579], [7.995, 8.237, 20.239], [6.203, 1.293, 23.824], [7.597, 9.878, 18.365], [1.281, 3.044, 22.014], [1.282, 10.046, 22.013], [7.645, 4.794, 22.298], [5.206, 1.298, 19.918], [2.394, 1.295, 22.302], [6.63, 4.752, 18.381], [10.413, 8.244, 19.573], [7.644, 8.294, 22.298], [3.958, 10.057, 19.609], [2.667, 4.712, 20.114], [5.986, 9.721, 14.81], [3.81, 10.045, 21.818], [5.058, 6.543, 23.402], [6.53, 6.543, 22.011], [3.81, 6.547, 21.817], [10.405, 4.776, 19.991], [6.94, 1.286, 16.34], [0.952, 8.294, 23.825], [5.286, 3.021, 17.959], [2.679, 1.338, 20.122], [6.658, 1.266, 18.399], [7.89, 4.822, 20.092], [10.449, 1.308, 20.058], [0.952, 1.293, 23.826], [10.314, 6.061, 17.811], [6.203, 4.793, 23.824], [5.057, 10.41, 17.847], [2.74, 8.286, 20.196], [5.19, 4.824, 19.82], [0.042, 9.937, 16.297], [1.414, 4.576, 16.412], [0.008, 5.856, 14.591], [6.367, 2.276, 14.145], [2.356, 9.975, 18.355], [9.08, 2.795, 15.237], [4.088, 4.304, 15.482], [1.521, 2.666, 13.988], [4.883, 6.093, 17.638], [9.142, 9.886, 15.231], [2.328, 6.587, 18.359], [0.101, 2.993, 18.071], [5.097, 0.187, 16.018], [1.459, 8.297, 18.53], [4.272, 6.061, 15.879], [1.012, 1.126, 16.331], [6.807, 8.264, 18.776], [3.97, 2.856, 16.616], [6.808, 4.48, 16.163], [0.826, 8.313, 16.692], [0.816, 6.497, 16.11], [7.435, 3.455, 14.851]]}, "structure_after_r2SCAN": {"cell_angstrom": [10.5, 10.5, 29.0], "elements": "O Si O Si O O O O O O Si O Si O O O O Si O Si O O O Si O O Si O O O O Si Si Si O O Si O Si O O O O O O O Si Si Si O Si O Si Si O Si O O O O Si O Si Si O O O O O O Si O O Hf O O Hf Hf Hf Hf O Hf O O Hf O Hf Hf Hf Hf O Hf O O O Hf O O Hf Hf O O O O O O O O O O O Hf Hf O O O O O Hf O Hf Hf O Hf Hf O O O Hf O O O O O O O Hf O O O O O O O O Ga O O O O O O O O O O O Ga Ga W O Ga Ga O O Ga W", "tags": "01110011101001001010010001100110000011100011000111010000011110111111101121121222211212222111122112211222212212121121222121121112222112111112121111111111111111111111111", "positions_angstrom": [[3.092, 1.121, 7.54], [0.224, 8.48, 11.47], [5.383, 5.914, 9.669], [5.838, 9.248, 10.857], [2.183, 6.984, 5.749], [3.866, 6.94, 7.79], [1.926, 2.433, 9.27], [10.531, 7.342, 10.33], [2.596, 0.986, 11.834], [9.058, 6.115, 8.458], [2.748, 10.148, 10.957], [5.565, 9.463, 7.382], [1.804, 0.98, 8.506], [0.455, 4.738, 9.556], [3.583, 2.873, 5.726], [0.832, 9.074, 6.388], [10.02, 2.243, 9.633], [8.568, 6.41, 6.948], [2.024, 10.269, 9.506], [7.041, 9.083, 7.944], [3.903, 4.361, 8.023], [10.489, 7.657, 12.854], [1.005, 6.893, 8.061], [4.42, 4.039, 6.509], [9.868, 6.897, 6.059], [5.465, 7.847, 11.492], [8.359, 0.192, 11.494], [9.535, 0.22, 5.38], [8.294, 2.97, 8.009], [0.83, 3.039, 11.603], [4.36, 9.94, 10.724], [8.001, 0.454, 5.912], [0.483, 0.132, 6.114], [3.167, 1.306, 5.935], [6.786, 10.088, 5.174], [8.024, 4.979, 6.325], [3.072, 5.124, 11.732], [7.169, 5.928, 11.61], [8.226, 4.755, 11.811], [7.524, 7.674, 7.19], [7.779, 2.079, 5.734], [0.487, 0.898, 7.561], [6.771, 9.004, 9.524], [9.705, 5.291, 12.057], [7.997, 10.326, 7.442], [5.934, 3.531, 6.716], [3.774, 6.914, 6.145], [8.466, 2.52, 9.568], [2.105, 2.415, 12.394], [1.781, 8.997, 11.592], [7.532, 3.424, 6.658], [4.535, 5.63, 12.185], [3.947, 5.738, 8.896], [5.308, 9.598, 5.785], [4.627, 8.132, 5.434], [0.841, 7.464, 6.537], [4.285, 0.281, 5.368], [7.896, 1.142, 10.225], [6.924, 9.943, 11.853], [9.6, 9.64, 11.176], [0.724, 3.213, 10.002], [4.343, 5.45, 5.681], [0.02, 6.247, 9.16], [5.654, 6.294, 11.232], [8.071, 3.732, 10.58], [1.798, 5.75, 12.492], [3.228, 3.539, 12.064], [2.908, 5.571, 10.144], [8.675, 0.856, 12.917], [1.712, 0.873, 5.303], [0.283, 6.059, 13.023], [7.812, 4.038, 13.236], [4.166, 2.199, 21.719], [0.79, 2.182, 15.648], [4.102, 0.509, 15.609], [9.366, 7.445, 23.674], [1.568, 3.937, 18.4], [10.663, 2.194, 23.302], [2.752, 7.447, 22.201], [5.415, 2.195, 23.304], [6.887, 9.195, 21.912], [7.807, -0.274, 14.498], [2.984, 6.069, 15.495], [9.416, 5.694, 21.716], [9.526, 9.191, 19.61], [9.366, 0.447, 23.674], [10.663, 5.694, 23.302], [10.664, 9.194, 23.303], [8.0, 0.445, 22.198], [1.575, 0.435, 18.392], [5.444, 7.382, 19.404], [9.576, 2.182, 19.616], [7.834, 5.796, 18.207], [9.415, 9.193, 21.716], [4.117, 7.448, 23.677], [4.361, 2.179, 19.622], [10.484, 9.659, 17.922], [4.117, 3.951, 23.678], [2.751, 3.948, 22.202], [4.201, 5.697, 19.565], [5.699, 5.976, 14.824], [1.307, 3.945, 23.724], [4.117, 0.448, 23.676], [9.367, 3.946, 23.675], [1.638, 5.697, 21.913], [2.998, 2.16, 17.946], [9.417, 2.195, 21.716], [6.56, 7.444, 23.722], [8.262, 0.436, 20.019], [6.888, 2.194, 21.913], [8.1, 2.215, 18.208], [5.414, 9.194, 23.303], [9.551, 5.674, 19.5], [8.322, 7.399, 20.149], [6.559, 0.444, 23.725], [7.897, 9.038, 18.307], [1.638, 2.195, 21.915], [1.638, 9.197, 21.914], [8.001, 3.945, 22.198], [5.516, 0.47, 19.819], [2.75, 0.446, 22.202], [6.937, 3.92, 18.318], [10.732, 7.436, 19.493], [8.0, 7.445, 22.199], [4.262, 9.217, 19.512], [2.988, 3.878, 19.998], [6.278, 9.011, 14.599], [4.166, 9.196, 21.718], [5.414, 5.694, 23.302], [6.887, 5.694, 21.911], [4.166, 5.698, 21.718], [10.731, 3.941, 19.902], [7.166, 0.345, 16.31], [1.309, 7.445, 23.726], [5.585, 2.204, 17.851], [2.999, 0.519, 20.001], [6.958, 0.42, 18.326], [8.226, 3.968, 19.998], [10.788, 0.487, 19.947], [1.309, 0.444, 23.726], [10.596, 5.295, 17.762], [6.559, 3.944, 23.724], [5.337, 9.527, 17.768], [3.056, 7.451, 20.097], [5.509, 3.982, 19.749], [0.3, 9.187, 16.158], [1.6, 3.882, 16.296], [0.077, 5.573, 14.532], [6.599, 1.748, 14.318], [2.644, 9.153, 18.27], [9.318, 2.274, 15.205], [4.379, 3.493, 15.407], [1.665, 2.272, 13.926], [5.14, 5.278, 17.584], [9.424, 9.352, 15.055], [2.614, 5.783, 18.268], [0.395, 2.192, 17.951], [5.4, -0.674, 15.936], [1.753, 7.492, 18.429], [4.527, 5.252, 15.821], [1.303, 0.356, 16.197], [7.112, 7.43, 18.704], [4.29, 2.012, 16.492], [7.159, 3.878, 16.117], [1.085, 7.573, 16.61], [1.064, 5.771, 16.044], [7.738, 2.991, 14.705]]}, "run_times": ["melt and quench of 2 cells with the learned potential PET-MAD, 64 runs (167 atoms): 2,090 to 6,713 s each on 4 vCPUs (AMD EPYC, Intel Xeon).", "r²SCAN relaxation, 127 runs (167 atoms): 114 to 1,337 s each on 16 vCPUs (AMD EPYC, Intel Xeon).", "HSE06 single point, 4 runs (167 atoms): 432 to 1,443 s each on 16 vCPUs (AMD EPYC, Intel Xeon)."]}